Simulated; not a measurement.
{"formula": "CsAuThSe3", "space_group": "Cmcm", "property": "electric field gradients and quadrupole couplings", "method": {"name": "r²SCAN+rVV10", "program": "dft", "known_error": "These runs use's own PAW data, which differ from the ground state's."}, "notes": ["The gradients are for atoms at rest. Vzz is the tensor's principal value of largest size. A coupling is the size of eQVzz/h, for the isotope's tabulated quadrupole moment Q (Stone, IAEA, INDC(NDS)-0833, 2021). A site's number counts its element's sites in the structure's order.", "Spin–orbit coupling is left out, which can move the gradients at and beside Au and Th. In our tests it moved some heavy elements' by next to nothing, and Bi's in Bi₂Se₃ by over half.", "We haven't compared a gradient at Th with measurement, so the known error doesn't cover it.", "The remaining notes are on the crystal's structure and ground state.", "The gap in r²SCAN+rVV10 is typically 20 to 30% too narrow, by our tests."], "caution": "Some of these results are doubtful; see the notes after them.", "values": {"sites": {"Cs": {"Vzz_1e21_V_per_m2": 4.93, "asymmetry": 0.52, "isotope": "133Cs", "quadrupole_coupling_size_MHz": 0.409, "highest_NQR_line_MHz": 0.085}, "Au": {"Vzz_1e21_V_per_m2": -8.94, "asymmetry": 0.23, "Vzz_axis": "along c", "isotope": "197Au", "quadrupole_coupling_size_MHz": 118, "highest_NQR_line_MHz": 59.7}, "Th": {"Vzz_1e21_V_per_m2": 13.0, "asymmetry": 0.26, "isotope": "229Th", "quadrupole_coupling_size_MHz": 976, "highest_NQR_line_MHz": 289}, "Se1": {"Vzz_1e21_V_per_m2": -13.7, "asymmetry": 0.84}, "Se2": {"Vzz_1e21_V_per_m2": 20.2, "asymmetry": 0.04}}}, "structure": {"cell": {"a": 4.277, "b": 15.745, "c": 10.93}, "sites": [["Cs", "4c", 0, 0.2533, 0.25], ["Au", "4c", 0, 0.5403, 0.25], ["Th", "4a", 0, 0, 0], ["Se", "4c", 0, 0.9356, 0.25], ["Se", "8f", 0, 0.3759, 0.546]], "relaxed_in": "r²SCAN+rVV10", "starting_structure": "a calculated one from the Open Quantum Materials Database"}, "ground_state": {"method": "r²SCAN+rVV10", "program": "dft", "energy_above_hull_meV_per_atom": 0, "magnetic_order": "none"}, "notes_on_the_results": {"notes": ["By Löwdin's projections in the DFT code, Au's d orbitals hold 9.70 electrons, and dxy + dx²−y² − (dxz + dyz)/2 − dz² is +0.06, with z along the axis of Vzz. These counts move charge from anions to cations, so they compare only between sites with like neighbours, and to about 0.03 electron. A positive imbalance makes Vzz more positive, but uneven p orbitals, which aren't counted, often outweigh it.", "The gradient at Au is less sure than the known error says. Those of linear gold(I) were 11 to 38% too small, and those of square-planar gold(III) up to 1.9 mm/s off, most of all where the measured one is near zero.", "Where the asymmetry is near 1, Vzz's sign and axis say little."]}, "run_times": {"this_property": ["r²SCAN+rVV10 single point with electric field gradients (12 atoms, 120 k-points): 36 s on 4 vCPUs (Intel Xeon).", "r²SCAN+rVV10 single point (12 atoms, 120 k-points): 39 s on 4 vCPUs (Intel Xeon).", "Together these used 5.0 vCPU-minutes."]}}